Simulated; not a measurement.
{"fragment": "SiI2", "formula": "SiI2", "covered_by": "Si*, 14 in the cell, or 13.4 a nm²", "face": "δ-Ni₂Si(100)", "about": "Part of a network of reactions for the thermal atomic layer deposition of Ni2Si on itself. The slab was cut from the crystal at rev-vdW-DF2's lattice (a = 5.016, b = 3.715, c = 7.040 Å), and is 6.9 Å thick, with its lowest 44% of atoms held and Ni outermost. In rev-vdW-DF2 it had the lowest surface energy, by only 1 to 3%, of 57 endings of 9 low-index faces that aren't polar, each in its smallest cell, at chemical potentials midway between those of the film's equilibria with its two neighbouring solids. In rev-vdW-DF2's tests of this slab with Cl, CO and an adatom, a finer k-mesh than the energies' moved an energy of adsorption by up to 0.007 eV (0.5%), a wider cell (where the site was the same) by 0.009 eV (0.7%), and more held layers by 0.07 eV (5.0%), where the percentages are of those energies' mean size. The film is taken to be this form of the crystal, though it may grow in another, or be amorphous.", "method": "Plane-wave PAW DFT in our DFT code. rev-vdW-DF2 made the structures and vibrations, from starts that learned potentials proposed, and r²SCAN+rVV10, optB88-vdW and RPBE are single points on those structures. optB88-vdW is close kin to rev-vdW-DF2, so their agreement shows little. RPBE has no dispersion, so it binds large fragments too weakly, to the slab and to each other. A star marks what is adsorbed. Energies are electronic, with no zero-point energy unless they say so. PET-MAD ran with D3 dispersion. The slab is Ni48Si24, with its lowest 32 atoms held, in a cell of 1.05 nm² by 25 Å, with a dipole correction. Its k-mesh is 2×2 shifted for structures and 3×3 for energies, which are extrapolated from a Gaussian smearing of 0.2 eV. Each energy had a search for lower electronic states. rev-vdW-DF2's also tested for a magnet, and the other methods have spin only where it found one. In a bond or a structure the slab's atoms are marked (s) and the layer's (l), and z is from the slab's highest atom under the layer alone. Atoms count as bonded within 1.22 times the sum of their covalent radii plus 0.1 Å, and hollows of different stacking aren't told apart. Wavenumbers are with the slab held still, so by the reduced mass the stretch of a bond to one of its atoms is too low, by up to about half where that atom is much the lighter. The layer is held still too, so the stretch of a heavy atom's bond to one of its light atoms can be several times too low. The layer serves as the surface. Its atoms stay near their places in the lowest arrangement found in which all touch the slab, and none of the slab's moves by over about 1.8 Å. Each energy is taken against that layer alone. Whatever the equation names is added to the whole layer. Whether such a layer would form, or last at a process's temperature, isn't tested here.", "the_layer_alone_in_rev-vdW-DF2": {"copies_by_their_bonds": {"Si to 2 Ni": 4, "Si to 3 Ni and 2 Si": 4, "Si to 2 Ni and 1 Si": 2, "Si to 3 Ni and 1 Si": 2, "Si to 1 Ni": 2}, "contacts_of_bonding_length_between_copies": {"Si–Si": 18}}, "known_errors": ["Against 9 binding energies of H, O and small molecules on Ru, Rh and Ir, derived from measurements, the mean absolute error was 0.33 eV (29% of the mean size) in rev-vdW-DF2, 0.49 (43%) in r²SCAN+rVV10, 0.33 (29%) in optB88-vdW and 0.29 (25%) in RPBE. In rev-vdW-DF2, all of them were too strong. RPBE's error is mostly that of NH₃ and two alkanes, which it binds too weakly or not at all. In rev-vdW-DF2, 7 differences between them of over 0.2 eV (0.61 on average) were 25% off, and 100% had the right sign. So rev-vdW-DF2 missed our pass mark (0.2 eV and 25%, with differences under 50% off and 85% right in sign). Trends between faces are barely tested. No measured case had a halogen, a precursor or a large ligand, or was on Mo or a compound.", "That check is of clean faces. Among spectators only two values were checked, water's binding among O on Ru and CO's barrier to burning among O on Rh (with 0.44 of a layer, against the measured 0.5), and the mean absolute error was 0.18 eV (20% of the mean size) in rev-vdW-DF2, 0.33 (37%) in r²SCAN+rVV10, 0.18 (21%) in optB88-vdW and 0.27 (30%) in RPBE. These are too few for a pass.", "A lower arrangement may exist. A fragment that is no step's reactant has seldom had such a start.", "Of 161 random states and tops on covered faces, a search twice as long from another seed found one lower by over 0.1 eV for 29 (18%), by 1.12 eV at most, and only a higher one for 25. It found one for 1 of the 2 that had none.", "In 14 random cases with no spin in the narrower cells, VASP's r²SCAN+rVV10 gave the saddles' heights over their two ends within 0.008 eV of this program's on average (1.0% of their mean size), and 0.04 eV at worst."], "search": "The learned potential PET-MAD relaxed 112 starts, and then 64 changes to the lowest. Another learned potential relaxed the lowest again, with more starts. DFT relaxed 5 of the proposed structures.", "reaction": "SiI2(g) → SiI2*", "its_energy_eV": {"covered": {"rev-vdW-DF2": -2.31, "r²SCAN+rVV10": -2.71, "optB88-vdW": -2.27, "RPBE": -1.41, "range": "1.30 eV, 60% of their mean size (0.44 eV without RPBE)", "signs": "agree"}, "clean": {"rev-vdW-DF2": -3.64, "r²SCAN+rVV10": -3.99, "optB88-vdW": -3.49, "RPBE": -2.39}}, "rise_from_the_clean_face_eV": {"rev-vdW-DF2": 1.33, "r²SCAN+rVV10": 1.28, "optB88-vdW": 1.22, "RPBE": 0.98, "range": "0.35 eV, 29% of their mean size (0.11 eV without RPBE)", "signs": "agree"}, "in_rev-vdW-DF2": {"bonded": "Si to 2 Si", "bonded_on_the_clean_face": "I to 2 Ni (×2); Si to 2 Ni and 1 Si", "bonds_to_the_slab_Å": {"Si2–Si(l)": [2.37, 2.51]}, "own_bonds_Å": {"I1–Si2": 2.52, "Si2–I3": 2.52}, "bader_charge_e": -0.19, "bader_charges_e": {"I1": -0.42, "Si2": 0.65, "I3": -0.42}, "work_function_eV": {"the_layer_alone": 4.92, "with_it": 4.98}, "wavenumbers_cm-1": "21 34 39 58 64 100 283 321 333", "structure_Å": "I1 0.00 0.00 3.80; Si2 -0.97 -2.12 2.84; I3 -1.95 -3.29 4.84; Si(l) -2.75 -1.37 1.45; Si(l) 0.44 -3.82 1.65"}, "doubts": ["Some of these results are doubtful; see the notes after them."], "notes_on_the_results": {"doubts": ["SiI2* moves distant atoms of the slab or the layer by up to 0.41 Å, so its energy may include a change of the face itself.", "SiI2* on the clean face is 0.12 eV higher in rev-vdW-DF2 in the lowest pose found with no bond past the usual limit."]}, "run_times": ["a search for a fragment's layers with the learned potential PET-MAD (97 atoms): 3,870 s on 16 vCPUs (AMD EPYC).", "anneals by molecular dynamics, and relaxations with a learned potential, and not DFT (86 atoms): 100 s on one shared H100.", "relaxations with a learned potential, and not DFT, 2 runs (86 to 89 atoms): 1 to 18 s each on one shared H100.", "rev-vdW-DF2 relaxation of a slab in our DFT code, 10 runs (86 to 89 atoms): 56 to 190 s each on 16 vCPUs (AMD EPYC).", "rev-vdW-DF2 single point on a slab in our DFT code, with a search for lower electronic states, 5 runs (86 to 89 atoms): 45 to 583 s each on 16 vCPUs (AMD EPYC, Intel Xeon).", "a search for a fragment's poses with the learned potential PET-MAD (89 atoms): 605 s on 16 vCPUs (AMD EPYC).", "r²SCAN+rVV10 single point on a slab in our DFT code, with a search for lower electronic states, 2 runs (86 to 89 atoms): 115 to 234 s each on 16 vCPUs (AMD EPYC, Intel Xeon).", "optB88-vdW single point on a slab in our DFT code, with a search for lower electronic states, 2 runs (86 to 89 atoms): 66 to 113 s each on 16 vCPUs (AMD EPYC, Intel Xeon).", "RPBE single point on a slab in our DFT code, with a search for lower electronic states, 2 runs (86 to 89 atoms): 58 to 82 s each on 16 vCPUs (AMD EPYC).", "rev-vdW-DF2 force constants of an adsorbate by finite differences in our DFT code (89 atoms): 377 s on 16 vCPUs (Intel Xeon)."]}